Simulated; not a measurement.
{"material": "amorphous Si₈₅Ca₁₅ oxynitride with 52% N", "nominal_atomic_percent": {"Ca": 6.08, "N": 30.93, "O": 28.55, "Si": 34.44}, "how_its_cells_were_made": "The learned potential PET-MAD-S 1.6 cooled 6 melts of about 99 atoms (starting temperature 3700 to 4200 K) at 81 to 93 K/ps, with its pressure corrected to DFT's, to 45% of their starting temperature, and then to 300 K in a few ps. VASP, in r²SCAN+rVV10 without spin, then relaxed each glass's atoms and volume at 0 K. Springs kept the hot anions from pairing. So fast a quench leaves more disorder than a real glass has, and the composition may really crystallise or unmix.", "cells": 6, "density": {"method": "The volume that VASP's r²SCAN+rVV10 gave after the learned potential's quench.", "known_error": "It was 4% from the measured density (root mean square) in 45 oxide glasses and dense films.", "g_per_cm3": 2.83}, "thermal_conductivity": {"method": "Calculated by the harmonic theory of Allen and Feldman, in r²SCAN+rVV10 without spin, by our plane-wave PAW DFT code. That relaxed each cell's atoms again at its volume, to 0.003 eV/Å, and found its force constants by perturbation theory, at 500 eV and Γ. They were interpolated to 4×4×4 wavevectors, with the long-ranged forces of the Born charges. A mode's diffusivity sums its couplings to the others by the heat flux, and we gave that sum's delta function a Gaussian's standard deviation of 1.5 to 1.7 meV, which is four spacings of the lower half of the modes. The modes have Bose–Einstein statistics, and the structure is frozen at every temperature. Anharmonicity, the long free paths of sound waves, any electrons' heat and a film's interfaces are left out.", "known_error": "It usually reads low, and it failed its check on films. For about 55 bulk oxide glasses at room temperature, it gave a median 0.8 of the measured value, and 0.65 to 1.1 for eight in ten. About a quarter of those were measured as diffusivities, which we multiplied by our own heat capacities. For 19 oxide and nitride films the median was 0.8 too, but that range was 0.5 to 1.6, and it predicted the changes between one laboratory's films no better than assuming none. In–Zn and In–Ga–Zn oxides read 0.45 to 0.75, and no oxide of Hf or Zr could be checked. Other temperatures are nearly unchecked, and the cold values can be much lower still, as Si₃N₄'s was at 100 K.", "numerical_tests": "In tests on three to fourteen oxide cells each, other k-points, a higher cutoff or HSE06 moved the value at 300 K by under 2%. Twice the atoms moved Al₂O₃'s by 2%, and SiO₂'s by −1 ± 8%. VASP's force constants, with our own sum, agreed within 3% in two cells.", "at_300_k_w_per_m_k": 1.07, "its_standard_error_over_the_cells": 0.03, "by_cell_at_300_k_w_per_m_k": {"1": 0.961, "2": 1.11, "3": 1.19, "4": 1.03, "5": 1.11, "6": 1.01}, "thermal_diffusivity_at_300_k_mm2_per_s": 0.535, "by_temperature_w_per_m_k": {"100 K": 0.448, "150 K": 0.679, "200 K": 0.849, "250 K": 0.974, "300 K": 1.07, "400 K": 1.2, "500 K": 1.27, "600 K": 1.32}}, "minimum_thermal_conductivity": {"method": "Cahill and Pohl's formula, for comparison, with the speeds of sound from Voigt's averages of VASP's r²SCAN+rVV10 elastic constants. For those a learned potential proposed how the ions follow a strain.", "known_error": "For about 75 oxides and nitrides, the value at 300 K was a median 1.0 times the measured one, and 0.7 to 1.6 for eight in ten. Such cells' Young's moduli average about a fifth under the measured ones, so the speeds are probably a tenth low.", "longitudinal_and_transverse_speeds_km_per_s": [8.09, 4.62], "at_300_k_w_per_m_k": 1.4, "at_high_temperature_w_per_m_k": 1.8}, "thermodynamics": {"method": "Our harmonic sums over the same r²SCAN+rVV10 modes of our DFT code, at constant volume.", "known_error": "They weren't checked against measurements. They leave out anharmonicity, expansion, the glass transition and the configurational entropy.", "heat_capacity_j_per_g_k": {"100 K": 0.217, "150 K": 0.367, "200 K": 0.498, "250 K": 0.61, "300 K": 0.704, "400 K": 0.844, "500 K": 0.937, "600 K": 0.999}, "vibrational_entropy_at_300_k_j_per_k_and_mole_of_atoms": 12.7, "zero_point_energy_mev_per_atom": 103.0}, "vibrations": {"method": "Our sums over the same harmonic r²SCAN+rVV10 modes and Allen–Feldman diffusivities of our DFT code, with the cells pooled. A participation ratio is 1 where all atoms share a mode's energy equally.", "known_error": "They weren't checked against measurements. In four cells of various glasses, VASP's wavenumbers agreed within about 5 cm⁻¹ (root mean square). So small a cell describes the lowest band poorly, and overstates a localised mode's participation ratio.", "columns": ["per cent of the modes", "their mean diffusivity in mm²/s", "per cent of the conductivity at 300 K", "their mean participation ratio at Γ", "per cent of the infrared intensity at Γ, by the Born charges of every cell"], "by_wavenumber_per_cm": {"0 to 100": [3.0, 1.09, 10.2, 0.16, 0.4], "100 to 200": [11.1, 0.731, 24.5, 0.33, 1.4], "200 to 300": [12.5, 0.635, 22.2, 0.45, 2.1], "300 to 400": [13.3, 0.548, 18.3, 0.48, 4.0], "400 to 500": [11.7, 0.459, 11.8, 0.46, 8.4], "500 to 600": [7.6, 0.32, 4.5, 0.38, 4.7], "600 to 700": [6.9, 0.291, 3.0, 0.34, 5.6], "700 to 800": [7.4, 0.219, 1.9, 0.29, 9.7], "800 to 900": [7.7, 0.187, 1.3, 0.22, 20.9], "900 to 1000": [7.1, 0.203, 1.0, 0.18, 18.9], "1000 to 1100": [6.3, 0.25, 0.8, 0.17, 13.7], "1100 to 1200": [4.0, 0.236, 0.4, 0.11, 7.6], "1200 to 1300": [1.2, 0.113, 0.0, 0.04, 2.0], "1300 to 1400": [0.2, 0.039, 0.0, 0.02, 0.7]}}, "dielectric_response": {"method": "Perturbation theory in r²SCAN+rVV10 by our DFT code, on a shifted 2×2×2 mesh, with the ions' part from the harmonic modes at Γ. One soft mode can dominate that part in a cell, so these are medians over every cell.", "known_error": "These weren't themselves checked against measurements. In 356 oxide cells both constants were a median 2% above those of a method in VASP, whose static constant erred by about 25% against measured oxides. That one was 1.6 to 1.8 times too high for five of nine films with much La or Zr, and only 0.4 to 0.6 of the four highest measured constants, those of Nb₂O₅, SrTa₂O₆, LaLuO₃ and a bismuth borate.", "electronic_dielectric_constant": 3.31, "static_dielectric_constant": 8.35, "mean_born_charges_e": {"Ca": 2.44, "N": -2.27, "O": -1.92, "Si": 3.19}}, "run_times": ["r²SCAN+rVV10 relaxation, perturbation theory with a field and Allen–Feldman sums in our DFT code, 6 runs (96 to 104 atoms): 328 to 465 s each on 16 vCPUs (AMD EPYC)."]}